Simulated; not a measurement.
{"defect": "interstitial O", "place": "0.9 Å into the amorphous HfO₂ from interface 1, amorphous HfO₂ under amorphous Al₂O₃", "stack": "amorphous HfO₂ on amorphous Al₂O₃", "series": ["interstitial O in a stack of amorphous HfO₂ on amorphous Al₂O₃, by its depth at interface 1, amorphous HfO₂ under amorphous Al₂O₃"], "model": "The clean cell has 250 atoms and is 11.0 × 11.0 Å in the plane. It repeats 12 Å of amorphous HfO₂ and 11 Å of amorphous Al₂O₃, with no vacuum. The periodic stack has 12 Å of amorphous HfO₂ and 11 Å of amorphous Al₂O₃, with two abrupt interfaces and no hydrogen. Both glasses were melted and quenched together, with walls to keep their cations from mixing, on the learned potential NEP89, and then annealed on the learned potential PET-MAD, while a restraint kept the layers from polarising along the normal. This one was chosen from 8 that r²SCAN relaxed, by their energies, gaps, built-in fields and odd coordinations. r²SCAN aged it by keeping whichever of 210 local disturbances lowered it, and relaxed its atoms and its period at a fixed area. It is one model of many possible local structures.", "method": "Plane-wave PAW DFT in our DFT code, with waves that fade out about a cutoff of 510 eV and end at 561, the one k-point (¼, ¼, ¼) and 0.01 eV of Gaussian smearing. The meta-GGA r²SCAN and the screened hybrid HSE06 each relaxed all the atoms, at a fixed lattice. The learned potential PET-MAD, which knows no charge, relaxed 120 starts near this site and proposed 32 forms. Rough neutral single points, and then the relaxed states' orbitals, suggested which charges could be stable with the Fermi level between about -0.3 and 5.6 eV on HSE06's scale below. No charge past ±4 was tried, nor past ±2 in a cell that differs from the clean one only by an O atom or an added H. r²SCAN relaxed the likeliest forms, and some that were built by rule, with the charge +2, +1, 0, −1 or −2. In each charge that it held, it also relaxed any new form among the lowest two that another learned potential found from those forms and 32 or more distortions. That search had two rounds, whose starts and forms are counted together, repeats included. The second had more and other distortions, and handed up to twice as many forms to r²SCAN. HSE06 relaxed the lowest of them and further starts, with the charge +2, +1, 0, −1 or −2. Each charge's lowest state was then solved again, in every functional, with a free spin and a search for lower electronic states. A charge counts only if it stays at the defect. Its periodic images are removed by this study's own solution of Komsa and Pasquarello's model, with a Gaussian charge and a fitted dipole between layers of calculated permittivity, lined up at the far atoms. As a check, HSE06 relaxed each state again in a cell of twice the area, without that search. A layer's band edges are calculated apart, in the same functional on a k-mesh, and lined up by the potential at its inner atoms. They are the bulk material's, and lack a thin layer's confinement, though a monolayer's are those of the lone sheet. A crystal's have r²SCAN's shift from spin–orbit coupling, which nothing else has, and a glass's lie in the tails of its bands. No energy has vibrations or temperature.", "known_errors": "Against 10 measured levels of dangling bonds at Si and SiC under SiO₂, HSE06 was 0.58 eV off on average (28% of the gap). That failed our check, as it did no better between like cases than predicting no change. On Si its +1/0 levels were on average 0.31 eV too low (28%), and its 0/−1 levels 0.13 eV too high (12%). On SiC those of a C adatom over a second-layer C, which may not be the measured centre, were 2.01 eV too high (62%). Against 46 measured levels of main-group defects in bulk crystals, placed in the middle of such stacks' channels, HSE06 gave a value for 43, and was 0.13 eV off on average (7% of the gap). That missed our marks, but beat predicting no change between like cases. Against 24 measured levels of transition metals placed likewise, HSE06 was 0.18 eV off on average (13% of the gap). That passed our check. Against 9 measured levels in insulators, which are less surely assigned, HSE06 gave a value for 7, and was 0.54 eV off on average (8% of the insulator's calculated gap), mostly too low. That missed our marks, but beat predicting no change between like cases. Against 36 measured valence offsets at insulators, HSE06 was 0.73 eV off on average (36% of their size), mostly too low. That missed our marks, but beat predicting no change between like cases. HSE06's isotropic hyperfine couplings were a median of 22% from 9 measured ones. That missed our marks, but beat predicting no change between like cases. This stack's HSE06 barrier for electrons from amorphous HfO₂ into amorphous Al₂O₃, as a mean over its interfaces, is 0.35 eV (126%) under the difference of their measured barriers on Si, and has the opposite sign, so which side's band edge is the higher is probably wrong here. A 4×4 k-mesh moved r²SCAN's formation energies of seven defects by up to 0.03 eV (about 1%) in a stack on Si that is 12 Å wide, and a Si vacancy's by 0.18 eV (about 5%) in one of 11 Å. The search for forms had one round unless the method says two, and it can miss a lower one, above all in a glass. After one round, a harder search put some charge over 0.1 eV lower in r²SCAN in 18 of 70 random defects, by 0.55 eV on average (19% of those formation energies) and up to 1.3. After two, a third round did so in 8 of 50 others, by 0.47 eV on average (23% of those formation energies) and up to 1.0. A state with fewer than two unpaired electrons had our DFT code's light search for lower electronic states, and its standard one lowered none of 180 such states. In 139 defects, VASP's r²SCAN levels on the same structures differed by 0.02 eV on average (0.8% of the first layer's HSE06 gap).", "notes": ["In HSE06 these atoms have left their sites in the clean stack, by up to 1.8 Å: in charge +2, +1 and 0, O82 and Al131. The energies and levels of such a charge include that rearrangement.", "A cell of twice the area moves HSE06's energy of charge −2 by +0.29 eV, so the values aren't converged to better than that.", "In HSE06's charge +1, 0 and −1 the atoms that have moved or rebonded reach nearly or right across the cell, so that form may need its own periodic images. ", "A level within about 1 eV of an edge of amorphous HfO₂ may be that of a carrier which the glass traps by itself, beside the defect.", "In charge −1 it lies 1.1 Å into the amorphous Al₂O₃ from interface 1, amorphous HfO₂ under amorphous Al₂O₃.", "In charge −2 it lies 1.0 Å into the amorphous Al₂O₃ from interface 1, amorphous HfO₂ under amorphous Al₂O₃.", "In HSE06 the conduction band of amorphous Al₂O₃ reaches into the gap of amorphous HfO₂, to 5.28 eV, so a level or a Fermi level over that lies in that band."], "conventions": "Edges, levels and orbitals count from each functional's own valence edge of amorphous HfO₂, where that layer comes nearest to the defect. A formation energy has the Fermi level there, and exchanges atoms with O₂ molecules. Atoms keep their numbers in the clean stack. The near atoms' places count from the defect's centre, with z across the layers. Each is at its periodic image nearest that, so a bond may cross the cell's edge. An IAO charge is an atom's charge in our DFT code's intrinsic atomic orbitals. A distortion includes any shift of whole layers against each other, which so small a cell can exaggerate.", "band_edges_eV": {"HSE06": {"amorphous HfO₂": {"valence": 0.0, "conduction": 5.55}, "amorphous Al₂O₃": {"valence": -0.16, "conduction": 5.28}}, "HISS": {"amorphous HfO₂": {"valence": 0.0, "conduction": 6.36}, "amorphous Al₂O₃": {"valence": -0.23, "conduction": 6.28}}, "TASK": {"amorphous HfO₂": {"valence": 0.0, "conduction": 5.32}, "amorphous Al₂O₃": {"valence": -0.1, "conduction": 6.01}}, "r²SCAN": {"amorphous HfO₂": {"valence": 0.0, "conduction": 4.44}, "amorphous Al₂O₃": {"valence": -0.1, "conduction": 4.27}}}, "lowest held charges as the Fermi level rises through the gap of amorphous HfO₂": {"HSE06": ["+2", "+1", "−2"], "HISS": ["+2", "+1", "−2"], "TASK": ["+2", "+1", "−2"], "r²SCAN": ["+2", "+1", "−2"]}, "charge_transition_levels": [{"charges": "+2/+1", "eV": {"HISS": 1.44, "TASK": 0.58, "r²SCAN": 0.28}, "against amorphous HfO₂": {"in the gap": ["HSE06", "HISS", "TASK", "r²SCAN"]}, "in_HSE06": {"both_charges_can_be_the_lowest": true, "mass_weighted_distortion_angstrom_root_u": 12.3, "note": "The two charges differ in their bonds, so the distortion and any relaxation energy include that rebonding, which may have a barrier.", "from the edges of amorphous HfO₂, eV": {"under_conduction": 4.54}, "from the edges of amorphous Al₂O₃, eV": {"over_valence": 1.17, "under_conduction": 4.27}, "at the fixed atoms of charge +2": {"vertical_level_eV": 3.25, "relaxation_energy_eV": 2.23}}}, {"charges": "+1/0", "eV": {"HSE06": 1.64, "HISS": 2.17, "TASK": 0.79, "r²SCAN": 0.81}, "against amorphous HfO₂": {"in the gap": ["HSE06", "HISS", "TASK", "r²SCAN"]}, "in_HSE06": {"both_charges_can_be_the_lowest": true, "mass_weighted_distortion_angstrom_root_u": 4.7, "note": "The two charges differ in their bonds, so the distortion and any relaxation energy include that rebonding, which may have a barrier.", "from the edges of amorphous HfO₂, eV": {"over_valence": 1.64, "under_conduction": 3.91}, "from the edges of amorphous Al₂O₃, eV": {"over_valence": 1.8, "under_conduction": 3.64}, "at the fixed atoms of charge +1": {"vertical_level_eV": 3.54, "relaxation_energy_eV": 1.9}, "at the fixed atoms of charge 0": {"vertical_level_eV": -0.01, "relaxation_energy_eV": 1.65}}}, {"charges": "+1/−2", "eV": {"HSE06": 1.65, "HISS": 2.15, "TASK": 0.71, "r²SCAN": 0.81}, "against amorphous HfO₂": {"in the gap": ["HSE06", "HISS", "TASK", "r²SCAN"]}}, {"charges": "0/−1", "eV": {"HSE06": 2.05, "HISS": 2.65, "TASK": 0.69, "r²SCAN": 1.01}, "against amorphous HfO₂": {"in the gap": ["HSE06", "HISS", "TASK", "r²SCAN"]}, "in_HSE06": {"both_charges_can_be_the_lowest": false, "mass_weighted_distortion_angstrom_root_u": 32.1, "note": "The two charges differ in their bonds, so the distortion and any relaxation energy include that rebonding, which may have a barrier.", "from the edges of amorphous HfO₂, eV": {"over_valence": 2.05, "under_conduction": 3.51}, "from the edges of amorphous Al₂O₃, eV": {"over_valence": 2.2, "under_conduction": 3.23}}}, {"charges": "0/−2", "eV": {"HSE06": 1.65, "HISS": 2.13, "TASK": 0.67, "r²SCAN": 0.81}, "against amorphous HfO₂": {"in the gap": ["HSE06", "HISS", "TASK", "r²SCAN"]}, "in_HSE06": {"both_charges_can_be_the_lowest": true, "mass_weighted_distortion_angstrom_root_u": 31.3, "note": "The two charges differ in their bonds, so the distortion and any relaxation energy include that rebonding, which may have a barrier.", "from the edges of amorphous HfO₂, eV": {"over_valence": 1.65, "under_conduction": 3.91}, "from the edges of amorphous Al₂O₃, eV": {"over_valence": 1.8, "under_conduction": 3.63}}}, {"charges": "−1/−2", "eV": {"HSE06": 1.25, "HISS": 1.61, "TASK": 0.64, "r²SCAN": 0.61}, "against amorphous HfO₂": {"in the gap": ["HSE06", "HISS", "TASK", "r²SCAN"]}, "in_HSE06": {"both_charges_can_be_the_lowest": false, "mass_weighted_distortion_angstrom_root_u": 6.0, "note": "The two charges differ in their bonds, so the distortion and any relaxation energy include that rebonding, which may have a barrier.", "from the edges of amorphous HfO₂, eV": {"over_valence": 1.25, "under_conduction": 4.31}, "from the edges of amorphous Al₂O₃, eV": {"over_valence": 1.4, "under_conduction": 4.03}, "at the fixed atoms of charge −1": {"vertical_level_eV": 3.41, "relaxation_energy_eV": 2.17}}}], "U = E(q+1) + E(q−1) − 2E(q), in eV, by q": {"+1": {"HSE06": 0.63, "HISS": 0.73, "TASK": 0.21, "r²SCAN": 0.54}, "0": {"HSE06": 0.4, "TASK": -0.1, "r²SCAN": 0.2}, "−1": {"HSE06": -0.8, "HISS": -1.04, "TASK": -0.05, "r²SCAN": -0.41}}, "charge_states": [{"charge": "+2", "formation_energy_eV": {"HSE06": -1.63, "HISS": -2.58, "r²SCAN": -0.23}, "in_HSE06": {"net_spin_moment_mu_B": 2, "atoms": [{"atom": "O251", "bonds_angstrom": {"O88": 1.191, "Hf13": 2.469}, "bond_angles_degrees": [112.2], "iao_charge": 0.03}, {"atom": "O88", "bonds_angstrom": {"O251": 1.191, "Hf22": 2.695}, "bond_angles_degrees": [116.5]}, {"atom": "Hf8", "bonds_angstrom": {"O77": 2.019, "O213": 2.023, "O226": 2.098, "O41": 2.151, "O103": 2.17, "O90": 2.188, "O179": 2.548}, "iao_charge": 1.53, "iao_charge_in_the_clean_stack": 1.58}, {"atom": "O82", "bonds_angstrom": {"Al131": 1.759, "Hf22": 2.151, "Hf15": 2.363}, "bond_angles_degrees": [103.6, 108.2, 141.9]}, {"atom": "Hf13", "bonds_angstrom": {"O216": 1.985, "O83": 2.071, "O118": 2.072, "O74": 2.093, "O66": 2.117, "O44": 2.221, "O251": 2.469}, "iao_charge": 1.53, "iao_charge_in_the_clean_stack": 1.6}, {"atom": "Hf31", "bonds_angstrom": {"O58": 1.969, "O179": 2.064, "O216": 2.073, "O215": 2.089, "O51": 2.112, "O89": 2.17}, "iao_charge": 1.52, "iao_charge_in_the_clean_stack": 1.54}, {"atom": "O99", "bonds_angstrom": {"Hf19": 2.062, "Hf16": 2.106, "Hf21": 2.23}, "bond_angles_degrees": [98.8, 103.9, 107.4], "iao_charge": -0.8, "iao_charge_in_the_clean_stack": -0.82}, {"atom": "Hf40", "bonds_angstrom": {"O104": 2.06, "O47": 2.074, "O179": 2.106, "O90": 2.112, "O50": 2.149, "O89": 2.158}, "iao_charge": 1.58, "iao_charge_in_the_clean_stack": 1.58}], "new_bonds_angstrom": {"Hf8–O90": 2.19, "Hf8–O179": 2.55, "Hf13–O251": 2.47, "Hf15–O82": 2.36, "Hf22–O88": 2.7, "Hf22–O103": 2.26, "O88–O251": 1.19, "O115–Al126": 2.2, "O116–Al131": 1.82, "Al131–O221": 2.0}, "broken_bonds_angstrom": {"Hf8–O82": 3.75, "Hf13–O88": 3.12, "Hf31–O99": 2.9, "Hf40–O226": 2.99, "O88–Al124": 3.59, "O88–Al131": 2.86, "O116–Al123": 2.46}, "largest_move_of_a_host_atom_angstrom": {"within 5 Å": 1.83, "beyond": 0.83}, "hirshfeld_spins": {"O88": 0.98, "O251": 0.83}, "hyperfine_couplings_MHz": [{"atom": "O88", "isotope": "O-17", "isotropic": -42.9, "principal_values": [-102.2, -83.1, 56.6]}, {"atom": "O251", "isotope": "O-17", "isotropic": -38.5, "principal_values": [-95.0, -65.1, 44.5]}, {"atom": "O82", "isotope": "O-17", "isotropic": -3.9, "principal_values": [-13.2, 0.7, 0.8]}, {"atom": "Hf13", "isotope": "Hf-177", "isotropic": 3.4, "principal_values": [2.1, 2.3, 5.9]}], "localised_orbitals": [{"eV": 2.3, "spin": "down", "filling": 0.0, "share_on_the_near_atoms": 0.97, "largest_shares": {"O88": 0.49, "O251": 0.36}}, {"eV": 2.49, "spin": "down", "filling": 0.0, "share_on_the_near_atoms": 0.96, "largest_shares": {"O88": 0.45, "O251": 0.45}}], "included_correction_for_periodic_images_eV": 0.24, "near_atoms_angstrom": {"O88": [-0.39, 0.58], "O251": [0.58, 0.56], "O244": [-0.89, -1.68, 1.58], "O83": [1.78, -1.46, -1.1], "Hf22": [-2.02, -1.56, -0.23], "O118": [1.3, 1.71, -1.61], "O41": [-1.34, -1.11, -2.12], "Hf13": [2.65, 0.39, -0.77], "O82": [-2.75, 0.17, 0.81], "O228": [-0.8, 0.82, 2.92], "O74": [2.91, -0.72, 0.99], "Al131": [-2.24, 1.48, 1.87], "Al132": [0.76, -2.33, 2.25], "O247": [-1.34, 2.87, 1.19], "Al124": [0.93, 0.88, 3.2], "O226": [-2.59, 1.9, -1.41], "O220": [1.32, -0.83, 3.18], "O94": [-3.36, 0.73], "O66": [3.15, 2.29, 0.02], "Hf8": [-2.58, 0.45, -2.93], "O213": [-0.84, 1.13, -3.7], "O103": [-3.69, -0.56, -1.36], "O216": [3.11, 0.03, -2.66], "Hf19": [2.3, -1.97, -3.03], "Hf15": [-4.41, 1.18, -0.54], "O44": [4.84, 0.16, -0.44], "O77": [-2.94, -4.24], "O90": [-3.18, 2.01, -4.35], "O179": [-4.98, 1.25, -2.62], "O50": [-4.66, 3.25, -1.13], "O51": [3.03, 1.39, -4.84], "O99": [3.08, -1.79, -4.93], "Hf31": [4.68, 0.42, -3.96], "Hf21": [1.2, -1.29, -6.01], "Hf40": [-4.54, 3.21, -3.27], "O215": [5.43, -1.39, -3.22], "O104": [-3.41, 4.92, -3.08], "O47": [4.8, 4.4, -3.6], "O89": [5.3, 2.3, -4.85], "Hf16": [3.54, -3.73, -5.6], "O58": [-5.29, -0.25, -5.5]}}, "change of HSE06's formation energy in a cell of twice the area, eV": 0.09, "higher_forms_without_the_electronic_search": {"r²SCAN": [{"eV_higher": 0.24, "net_spin_moment_mu_B": 2, "new_bonds_angstrom": {"Hf3–O86": 2.33, "Hf6–O79": 2.68, "Hf8–O90": 2.12, "Hf8–O179": 2.36, "Hf13–O251": 2.16, "Hf15–O82": 2.23, "Hf22–O103": 2.24, "Hf22–O251": 2.36, "Hf36–O184": 2.59, "O88–O251": 1.32, "O115–Al126": 2.15, "O116–Al131": 1.83, "Al131–O221": 2.02}, "broken_bonds_angstrom": {"Hf8–O82": 3.88, "Hf13–O44": 3.36, "Hf40–O226": 2.97, "O86–Al161": 2.56, "O88–Al124": 2.5, "O88–Al131": 2.93, "O116–Al123": 2.47}}, {"eV_higher": 0.43, "net_spin_moment_mu_B": 0, "new_bonds_angstrom": {"Hf8–O90": 2.26, "Hf13–O251": 2.17, "Hf22–O53": 2.63, "Hf22–O103": 2.68, "O82–O88": 1.49, "O88–O251": 1.44, "O115–Al126": 2.2, "O116–Al131": 1.83, "Al124–O251": 2.21, "Al131–O221": 1.92}, "broken_bonds_angstrom": {"Hf8–O82": 3.35, "Hf13–O88": 2.89, "Hf40–O50": 2.84, "O88–Al124": 3.17, "O88–Al131": 2.54, "O116–Al123": 2.38}}, {"eV_higher": 0.73, "net_spin_moment_mu_B": 0, "new_bonds_angstrom": {"Hf3–O86": 2.35, "Hf8–O90": 2.17, "Hf8–O179": 2.59, "Hf12–O117": 2.83, "Hf13–O251": 2.26, "Hf15–O82": 2.32, "Hf22–O88": 2.28, "Hf22–O103": 2.27, "O88–O251": 1.25, "O115–Al126": 2.19, "O116–Al131": 1.83, "Al131–O221": 2.02}, "broken_bonds_angstrom": {"Hf8–O82": 3.76, "Hf13–O88": 3.1, "Hf40–O226": 2.89, "O86–Al161": 2.53, "O88–Al124": 3.87, "O88–Al131": 3.09, "O116–Al123": 2.48}}, {"eV_higher": 0.78, "net_spin_moment_mu_B": 0, "new_bonds_angstrom": {"Hf3–O86": 2.32, "Hf6–O79": 2.72, "Hf8–O90": 2.17, "Hf8–O179": 2.58, "Hf13–O251": 2.14, "Hf15–O82": 2.29, "Hf22–O103": 2.23, "Hf22–O251": 2.37, "Hf36–O184": 2.59, "O88–O251": 1.32, "O115–Al126": 2.16, "O116–Al131": 1.84, "Al131–O221": 2.03}, "broken_bonds_angstrom": {"Hf8–O82": 3.74, "Hf13–O44": 3.21, "Hf40–O226": 2.87, "O86–Al161": 2.56, "O88–Al124": 2.56, "O88–Al131": 2.9, "O116–Al123": 2.47}}, {"eV_higher": 0.84, "net_spin_moment_mu_B": 0, "new_bonds_angstrom": {"Hf3–O86": 2.32, "Hf6–O79": 2.72, "Hf8–O90": 2.17, "Hf8–O179": 2.59, "Hf13–O251": 2.22, "Hf15–O82": 2.29, "Hf22–O88": 2.37, "Hf22–O103": 2.23, "Hf36–O184": 2.59, "O88–O251": 1.32, "O115–Al126": 2.15, "O116–Al131": 1.84, "Al131–O221": 2.03}, "broken_bonds_angstrom": {"Hf8–O82": 3.74, "Hf13–O44": 3.21, "Hf40–O226": 2.87, "O86–Al161": 2.57, "O88–Al124": 3.67, "O88–Al131": 3.42, "O116–Al123": 2.47}}, {"eV_higher": 1.15, "net_spin_moment_mu_B": 0, "new_bonds_angstrom": {"Hf8–O90": 2.23, "Hf22–O53": 2.41, "Hf22–O103": 2.37, "Hf22–O251": 2.34, "O115–Al168": 1.92, "Al132–O251": 1.96, "O244–O251": 1.35}, "broken_bonds_angstrom": {"Hf8–O82": 2.96, "Al132–O244": 2.75}}]}}, {"charge": "+1", "formation_energy_eV": {"HSE06": -0.61, "HISS": -1.15, "r²SCAN": 0.05}, "in_HSE06": {"net_spin_moment_mu_B": 1, "atoms": [{"atom": "O251", "bonds_angstrom": {"O88": 1.299, "Hf13": 2.155, "Hf22": 2.405}, "bond_angles_degrees": [74.1, 130.6, 147.4], "iao_charge": -0.15}, {"atom": "O88", "bonds_angstrom": {"O251": 1.299, "Hf13": 2.191}, "bond_angles_degrees": [71.1], "iao_charge": -0.17}, {"atom": "Hf8", "bonds_angstrom": {"O213": 2.004, "O77": 2.032, "O103": 2.082, "O226": 2.11, "O41": 2.145, "O90": 2.178, "O179": 2.779}, "iao_charge": 1.53, "iao_charge_in_the_clean_stack": 1.58}, {"atom": "O82", "bonds_angstrom": {"Al131": 1.748, "Hf22": 2.129, "Hf15": 2.288}, "bond_angles_degrees": [105.9, 109.3, 140.6]}, {"atom": "Hf13", "bonds_angstrom": {"O83": 2.066, "O216": 2.068, "O118": 2.072, "O74": 2.077, "O251": 2.155, "O66": 2.178, "O88": 2.191}, "iao_charge": 1.56, "iao_charge_in_the_clean_stack": 1.6}, {"atom": "O44", "bonds_angstrom": {"Al156": 1.751, "Hf15": 1.978, "Hf27": 2.225}, "bond_angles_degrees": [107.7, 108.6, 113.8], "iao_charge": -0.79, "iao_charge_in_the_clean_stack": -0.81}, {"atom": "O86", "bonds_angstrom": {"Hf25": 2.138, "Hf38": 2.162, "Hf37": 2.311, "Hf3": 2.335}, "bond_angles_degrees": [87.2, 92.6, 93.3, 96.2, 110.7, 153.1], "iao_charge": -0.8, "iao_charge_in_the_clean_stack": -0.82}, {"atom": "Al161", "bonds_angstrom": {"O236": 1.793, "O101": 1.82, "O49": 1.823, "O173": 1.831, "O189": 1.898}, "iao_charge": 1.22, "iao_charge_in_the_clean_stack": 1.19}], "new_bonds_angstrom": {"Hf3–O86": 2.33, "Hf8–O90": 2.18, "Hf8–O179": 2.78, "Hf13–O251": 2.16, "Hf15–O82": 2.29, "Hf22–O103": 2.24, "Hf22–O251": 2.41, "Hf36–O184": 2.44, "O88–O251": 1.3, "O115–Al126": 2.14, "O116–Al131": 1.84, "Al131–O221": 2.02}, "broken_bonds_angstrom": {"Hf8–O82": 3.71, "Hf13–O44": 3.21, "O86–Al161": 2.64, "O88–Al124": 2.49, "O88–Al131": 2.97, "O116–Al123": 2.46}, "largest_move_of_a_host_atom_angstrom": {"within 5 Å": 1.69, "beyond": 0.75}, "hirshfeld_spins": {"O88": 0.47, "O251": 0.46}, "hyperfine_couplings_MHz": [{"atom": "O88", "isotope": "O-17", "isotropic": -45.5, "principal_values": [-223.4, 41.0, 46.0]}, {"atom": "O251", "isotope": "O-17", "isotropic": -48.1, "principal_values": [-223.1, 36.8, 41.9]}, {"atom": "O83", "isotope": "O-17", "isotropic": -6.0, "principal_values": [-11.2, -3.6, -3.4]}, {"atom": "O220", "isotope": "O-17", "isotropic": -1.4, "principal_values": [-4.0, -0.1, 0.0]}], "localised_orbitals": [{"eV": 2.84, "spin": "down", "filling": 0.0, "share_on_the_near_atoms": 0.97, "largest_shares": {"O88": 0.45, "O251": 0.43}}], "included_correction_for_periodic_images_eV": -0.02, "near_atoms_angstrom": {"O251": [-0.01, 0.01, -0.23], "O88": [0.47, 0.75, 0.72], "Hf13": [2.06, 0.32, -0.73], "Hf22": [-1.89, -1.49, -0.24], "O244": [-0.88, -1.71, 1.64], "O83": [1.7, -1.67, -1.15], "O41": [-1.22, -1.13, -2.2], "O82": [-2.66, 0.23, 0.75], "O118": [1.12, 1.88, -1.72], "O74": [2.93, -0.73, 0.83], "O228": [-0.81, 0.79, 2.98], "Al131": [-2.16, 1.48, 1.87], "Al132": [0.78, -2.35, 2.26], "O247": [-1.31, 2.89, 1.2], "Al124": [0.92, 3.16], "O220": [1.36, -0.83, 3.16], "O226": [-2.6, 2.0, -1.51], "O94": [1.05, -3.39, 0.77], "O66": [3.1, 2.13, -0.09], "O103": [-3.5, -0.51, -1.44], "Hf8": [-2.45, 0.46, -2.95], "O216": [3.01, 0.09, -2.55], "O213": [-0.76, 1.17, -3.76], "Hf15": [-4.31, 1.16, -0.52], "Al156": [4.66, -0.5, 1.19], "O44": [5.22, -0.17, -0.44], "O77": [-2.89, -4.26], "Hf27": [-5.02, -2.06, -1.33], "O90": [-3.16, 1.98, -4.34], "O179": [-5.07, 1.31, -2.53], "Hf3": [3.51, 4.53, -7.99], "Hf37": [-4.31, 4.21, -7.84], "O236": [-2.88, 4.08, -9.61], "O49": [-3.39, 1.72, -10.48], "O173": [-2.9, 3.26, 10.69], "O86": [5.16, 3.97, -9.55], "Hf25": [3.78, 2.84, -10.74], "Al161": [-3.74, 3.42, -11.04], "Hf38": [4.93, -5.17, -10.64], "O101": [-5.25, 2.72, 11.57], "O189": [-4.12, 5.22, -11.51]}}, "higher_forms_without_the_electronic_search": {"HSE06": [{"eV_higher": 0.08, "net_spin_moment_mu_B": 1, "new_bonds_angstrom": {"Hf8–O90": 2.19, "Hf8–O179": 2.75, "Hf13–O251": 2.19, "Hf15–O82": 2.29, "Hf22–O88": 2.4, "Hf22–O103": 2.24, "O88–O251": 1.3, "O115–Al126": 2.16, "O116–Al131": 1.84, "Al131–O221": 2.02}, "broken_bonds_angstrom": {"Hf8–O82": 3.72, "Hf13–O44": 3.21, "O88–Al124": 3.63, "O88–Al131": 3.34, "O116–Al123": 2.46}}], "r²SCAN": [{"eV_higher": 0.07, "net_spin_moment_mu_B": 1, "new_bonds_angstrom": {"Hf3–O86": 2.63, "Hf8–O90": 2.19, "Hf8–O179": 2.72, "Hf13–O251": 2.19, "Hf15–O82": 2.29, "Hf22–O88": 2.38, "Hf22–O103": 2.24, "O88–O251": 1.33, "O115–Al126": 2.16, "O116–Al131": 1.84, "Al131–O221": 2.02}, "broken_bonds_angstrom": {"Hf8–O82": 3.73, "Hf13–O44": 3.21, "O88–Al124": 3.61, "O88–Al131": 3.34, "O116–Al123": 2.46}}, {"eV_higher": 0.38, "net_spin_moment_mu_B": 1, "new_bonds_angstrom": {"Hf8–O90": 2.2, "Hf8–O179": 2.59, "Hf12–O117": 2.77, "Hf13–O251": 2.22, "Hf15–O82": 2.29, "Hf22–O88": 2.56, "Hf22–O103": 2.26, "O88–O251": 1.32, "O115–Al126": 2.19, "O116–Al131": 1.91, "Al124–O251": 2.28, "Al131–O221": 2.23}, "broken_bonds_angstrom": {"Hf8–O82": 3.79, "Hf13–O88": 3.06, "Hf40–O226": 2.97, "O88–Al124": 3.08, "O116–Al123": 2.39}}, {"eV_higher": 0.74, "net_spin_moment_mu_B": 1, "new_bonds_angstrom": {"Hf3–O86": 2.36, "Hf6–O79": 2.72, "Hf8–O90": 2.2, "Hf8–O179": 2.8, "Hf13–O251": 2.07, "Hf15–O82": 2.33, "Hf22–O103": 2.31, "Hf22–O251": 2.31, "O83–O251": 1.45, "O115–Al126": 2.16, "O116–Al131": 1.86, "Al131–O221": 2.03}, "broken_bonds_angstrom": {"Hf8–O82": 3.63, "Hf13–O44": 3.28, "Hf31–O99": 2.9, "O86–Al161": 2.52, "O88–Al131": 3.22, "O116–Al123": 2.36}}, {"eV_higher": 0.79, "net_spin_moment_mu_B": 1, "new_bonds_angstrom": {"Hf8–O90": 2.2, "Hf8–O179": 2.68, "Hf12–O117": 2.77, "Hf13–O251": 2.08, "Hf15–O82": 2.26, "Hf22–O103": 2.27, "Hf22–O251": 2.29, "O88–Al134": 1.95, "O88–O232": 1.49, "O115–Al126": 2.15, "O116–Al131": 1.87, "Al131–O221": 1.97}, "broken_bonds_angstrom": {"Hf8–O82": 3.78, "Hf13–O44": 3.35, "Hf13–O88": 3.25, "Hf40–O226": 2.85, "O88–Al131": 3.42, "Al124–O232": 2.66, "Al134–O232": 2.48}}, {"eV_higher": 0.9, "net_spin_moment_mu_B": 1, "new_bonds_angstrom": {"O118–Al131": 1.86, "O228–O251": 1.35}, "broken_bonds_angstrom": {"Al131–O228": 3.02}}]}}, {"charge": "0", "in_HSE06": {"net_spin_moment_mu_B": 0, "atoms": [{"atom": "O251", "bonds_angstrom": {"O88": 1.454, "Hf13": 2.035, "Hf22": 2.28}, "bond_angles_degrees": [71.7, 140.7, 144.3], "iao_charge": -0.39}, {"atom": "Hf8", "bonds_angstrom": {"O213": 1.998, "O77": 2.037, "O103": 2.061, "O226": 2.114, "O41": 2.132, "O90": 2.184}, "iao_charge": 1.53, "iao_charge_in_the_clean_stack": 1.58}, {"atom": "O82", "bonds_angstrom": {"Al131": 1.745, "Hf22": 2.107, "Hf15": 2.268}, "bond_angles_degrees": [106.4, 112.5, 135.6], "iao_charge": -0.85}, {"atom": "Hf13", "bonds_angstrom": {"O251": 2.035, "O83": 2.082, "O118": 2.087, "O74": 2.093, "O88": 2.097, "O216": 2.203, "O66": 2.233}, "iao_charge": 1.57, "iao_charge_in_the_clean_stack": 1.6}, {"atom": "O44", "bonds_angstrom": {"Al156": 1.746, "Hf15": 1.968, "Hf27": 2.196}, "bond_angles_degrees": [108.4, 109.0, 114.5], "iao_charge": -0.78, "iao_charge_in_the_clean_stack": -0.81}, {"atom": "O86", "bonds_angstrom": {"Hf25": 2.136, "Hf38": 2.158, "Hf37": 2.321, "Hf3": 2.349}, "bond_angles_degrees": [86.8, 92.8, 93.1, 96.7, 110.6, 152.7], "iao_charge": -0.8, "iao_charge_in_the_clean_stack": -0.82}, {"atom": "Al161", "bonds_angstrom": {"O236": 1.794, "O101": 1.821, "O49": 1.822, "O173": 1.833, "O189": 1.896}, "iao_charge": 1.21, "iao_charge_in_the_clean_stack": 1.19}, {"atom": "O88", "bonds_angstrom": {"O251": 1.454, "Al124": 1.986, "Hf13": 2.097}, "bond_angles_degrees": [67.1, 132.0, 132.5], "iao_charge": -0.41}], "new_bonds_angstrom": {"Hf3–O86": 2.35, "Hf8–O90": 2.18, "Hf13–O251": 2.04, "Hf15–O82": 2.27, "Hf22–O103": 2.32, "Hf22–O251": 2.28, "Hf36–O184": 2.44, "O88–O251": 1.45, "O115–Al126": 2.14, "O116–Al131": 1.84, "Al131–O221": 2.01}, "broken_bonds_angstrom": {"Hf8–O82": 3.7, "Hf13–O44": 3.38, "O86–Al161": 2.64, "O88–Al131": 3.04, "O116–Al123": 2.44}, "largest_move_of_a_host_atom_angstrom": {"within 5 Å": 1.72, "beyond": 0.77}, "localised_orbitals": [{"eV": 0.49, "spin": "both", "filling": 1.0, "share_on_the_near_atoms": 0.93, "largest_shares": {"O251": 0.42, "O88": 0.33}}], "included_correction_for_periodic_images_eV": -0.02, "near_atoms_angstrom": {"O251": [0.0, 0.0, 0.0], "O88": [0.65, 0.89, 0.95], "Hf13": [1.91, 0.33, -0.63], "Hf22": [-1.79, -1.4, -0.17], "O244": [-0.9, -1.76, 1.71], "O83": [1.68, -1.68, -1.15], "O41": [-1.19, -1.1, -2.18], "O118": [1.1, 1.9, -1.72], "O82": [-2.7, 0.26, 0.76], "Al124": [0.87, 0.81, 2.92], "O74": [2.95, -0.76, 0.83], "O228": [-0.88, 0.76, 2.97], "Al131": [-2.18, 1.5, 1.88], "Al132": [0.77, -2.38, 2.29], "O247": [-1.35, 2.92, 1.21], "O220": [1.34, -0.87, 3.17], "O94": [1.05, -3.39, 0.78], "O226": [-2.65, 2.06, -1.55], "O66": [3.08, 2.14, -0.07], "O103": [-3.49, -0.47, -1.45], "Hf8": [-2.41, -2.93], "O216": [2.97, 0.11, -2.55], "O213": [-0.74, 1.2, -3.74], "Hf15": [-4.32, 1.19, -0.52], "Al156": [4.67, -0.5, 1.18], "O77": [-2.85, -1.0, -4.26], "O44": [5.25, -0.17, -0.43], "Hf27": [-4.99, -2.03, -1.31], "O90": [-3.16, 1.97, -4.34], "Hf3": [3.51, 4.56, -7.98], "Hf37": [-4.31, 4.22, -7.84], "O236": [-2.88, 4.09, -9.61], "O49": [-3.39, 1.72, -10.48], "O173": [-2.89, 3.26, 10.69], "O86": [5.15, 3.98, -9.56], "Hf25": [3.78, 2.85, -10.74], "Al161": [-3.74, 3.42, -11.04], "Hf38": [4.93, -5.16, -10.64], "O101": [-5.24, 2.72, 11.57], "O189": [-4.11, 5.22, -11.51]}}, "higher_forms_without_the_electronic_search": {"r²SCAN": [{"eV_higher": 0.08, "net_spin_moment_mu_B": 0, "new_bonds_angstrom": {"Hf3–O86": 2.36, "Hf8–O90": 2.21, "Hf8–O179": 2.75, "Hf13–O251": 2.08, "Hf15–O82": 2.36, "Hf22–O103": 2.33, "Hf22–O251": 2.3, "O83–O251": 1.46, "O88–Al158": 1.93, "O115–Al126": 2.11, "O116–Al131": 1.83, "Al128–O195": 2.1, "Al131–O221": 2.04, "Al133–O232": 1.92}, "broken_bonds_angstrom": {"Hf8–O82": 3.62, "Hf13–O44": 3.24, "O86–Al161": 2.59, "O88–Al131": 3.81, "O116–Al123": 2.58, "Al124–O232": 2.86}}, {"eV_higher": 0.27, "net_spin_moment_mu_B": 0, "new_bonds_angstrom": {"Hf22–O53": 2.61, "Hf22–O103": 2.64, "Hf22–O251": 2.13, "O115–Al168": 2.02, "Al168–O251": 1.91, "Al169–O196": 2.15, "O244–O251": 1.48}, "broken_bonds_angstrom": {"Al168–O244": 2.92}}, {"eV_higher": 0.36, "net_spin_moment_mu_B": 0, "new_bonds_angstrom": {"Hf8–O90": 2.44, "Hf22–O53": 2.59, "Hf22–O103": 2.63, "Hf22–O251": 2.11, "Al131–O244": 2.25, "Al132–O251": 1.9, "O244–O251": 1.49}, "broken_bonds_angstrom": {"Al132–O244": 2.86}}, {"eV_higher": 0.42, "net_spin_moment_mu_B": 0, "new_bonds_angstrom": {"Hf8–O90": 2.31, "Hf13–O251": 2.26, "O88–Al134": 1.89, "O88–O251": 1.47, "O115–Al126": 2.03, "O116–Al131": 1.92, "Al124–O251": 1.83, "Al128–O195": 2.07, "Al133–O232": 1.96}, "broken_bonds_angstrom": {"Hf8–O82": 3.39, "Hf13–O88": 3.12, "O88–Al124": 2.51, "O116–Al123": 2.55, "Al124–O232": 2.99}}, {"eV_higher": 0.5, "net_spin_moment_mu_B": 0, "new_bonds_angstrom": {"Hf3–O86": 2.37, "Hf8–O90": 2.2, "Hf12–O117": 2.56, "Hf13–O251": 1.92, "Hf15–O82": 2.26, "Hf22–O103": 2.37, "Hf22–O251": 2.06, "Hf36–O184": 2.59, "O88–Al134": 1.95, "O88–O232": 1.5, "O115–Al126": 2.13, "O116–Al131": 1.87, "Al131–O221": 1.96}, "broken_bonds_angstrom": {"Hf8–O82": 3.78, "Hf13–O44": 3.54, "Hf13–O88": 3.19, "O86–Al161": 2.56, "O88–Al131": 3.4, "O116–Al123": 2.3, "Al124–O232": 2.66, "Al134–O232": 2.47}}, {"eV_higher": 0.54, "net_spin_moment_mu_B": 0, "new_bonds_angstrom": {"Hf8–O90": 2.2, "Hf8–O179": 2.76, "Hf12–O117": 2.78, "Hf13–O251": 2.06, "Hf15–O82": 2.21, "Hf22–O88": 2.26, "Hf22–O103": 2.3, "O88–O251": 1.46, "O115–Al126": 2.16, "O116–Al131": 2.02, "Al124–O251": 2.11}, "broken_bonds_angstrom": {"Hf8–O82": 3.8, "Hf13–O44": 3.12, "Hf13–O88": 2.93, "Hf40–O226": 2.84, "O88–Al124": 3.09, "O116–Al123": 2.4}}, {"eV_higher": 0.79, "net_spin_moment_mu_B": 0, "new_bonds_angstrom": {"O115–Al126": 2.21, "Al131–O251": 1.82, "Al140–O251": 2.02, "O228–O251": 1.5}, "broken_bonds_angstrom": {"Al131–O228": 2.41}}]}}, {"charge": "−1", "formation_energy_eV": {"HSE06": 3.08, "HISS": 3.68, "r²SCAN": 1.88}, "in_HSE06": {"net_spin_moment_mu_B": 1, "atoms": [{"atom": "O251", "bonds_angstrom": {"Al148": 1.818, "Al168": 1.844, "Hf22": 2.246}, "bond_angles_degrees": [93.9, 100.5, 135.3], "iao_charge": -0.72}, {"atom": "O196", "bonds_angstrom": {"Al172": 1.818, "Al168": 1.836}, "bond_angles_degrees": [125.9], "iao_charge": -0.65, "iao_charge_in_the_clean_stack": -0.9}, {"atom": "Hf2", "bonds_angstrom": {"O48": 1.986, "O226": 2.008, "O247": 2.025, "O210": 2.083, "O221": 2.111}, "iao_charge": 1.6, "iao_charge_in_the_clean_stack": 1.58}, {"atom": "O50", "bonds_angstrom": {"Hf15": 2.078, "Hf17": 2.095, "Hf40": 2.203}, "bond_angles_degrees": [96.2, 121.8, 141.8], "iao_charge": -0.8, "iao_charge_in_the_clean_stack": -0.83}, {"atom": "Hf17", "bonds_angstrom": {"O210": 2.057, "O85": 2.083, "O197": 2.093, "O50": 2.095, "O201": 2.098, "O93": 2.28}, "iao_charge": 1.63, "iao_charge_in_the_clean_stack": 1.66}, {"atom": "O81", "bonds_angstrom": {"Al172": 1.809, "Al148": 1.815, "Al127": 1.885}, "bond_angles_degrees": [113.8, 113.9, 125.6], "iao_charge": -0.91, "iao_charge_in_the_clean_stack": -0.88}, {"atom": "Hf27", "bonds_angstrom": {"O215": 2.022, "O53": 2.081, "O103": 2.112, "O117": 2.153, "O110": 2.174, "O93": 2.286, "O192": 2.366}, "iao_charge": 1.57, "iao_charge_in_the_clean_stack": 1.6}, {"atom": "O44", "bonds_angstrom": {"Al156": 1.771, "Hf15": 1.996, "Hf13": 2.166}, "bond_angles_degrees": [95.0, 115.8, 137.4], "iao_charge": -0.8, "iao_charge_in_the_clean_stack": -0.81}], "new_bonds_angstrom": {"Hf12–O117": 2.54, "Hf22–O251": 2.25, "O74–Al132": 2.25, "O115–Al126": 2.11, "Al148–O251": 1.82, "Al168–O251": 1.84}, "broken_bonds_angstrom": {"Hf2–O50": 2.96, "Hf17–O81": 3.31, "Hf27–O44": 3.12, "Hf39–O83": 3.06, "Al148–O196": 2.74}, "largest_move_of_a_host_atom_angstrom": {"within 5 Å": 1.01, "beyond": 0.47}, "hirshfeld_spins": {"O196": 0.54, "O251": 0.37}, "hyperfine_couplings_MHz": [{"atom": "O196", "isotope": "O-17", "isotropic": -58.1, "principal_values": [-249.3, 36.8, 38.3]}, {"atom": "O251", "isotope": "O-17", "isotropic": -34.2, "principal_values": [-167.4, 32.0, 33.0]}, {"atom": "Al172", "isotope": "Al-27", "isotropic": -17.1, "principal_values": [-18.6, -18.0, -14.8]}, {"atom": "O96", "isotope": "O-17", "isotropic": -5.5, "principal_values": [-17.3, 0.4, 0.4]}], "localised_orbitals": [{"eV": 2.75, "spin": "down", "filling": 0.0, "share_on_the_near_atoms": 0.91, "largest_shares": {"O196": 0.5, "O251": 0.35}}], "included_correction_for_periodic_images_eV": 0.04, "near_atoms_angstrom": {"Al131": [-0.71, 0.92, 1.12], "O82": [-1.65, 0.22, -0.15], "O88": [1.05, 0.8, 1.11], "O83": [1.26, -1.35, -1.21], "Hf13": [2.19, 0.28, -0.52], "O244": [-0.41, -1.64, 1.55], "O118": [1.75, -1.48], "Hf22": [-1.78, -1.88, 0.05], "O41": [-1.47, -1.49, -1.98], "O228": [-0.63, 0.74, 2.91], "O247": [-1.1, 2.68, 1.09], "O74": [2.71, -1.24, 0.91], "Al124": [1.18, 0.84, 3.01], "Al132": [1.18, -2.28, 2.21], "O220": [1.63, 3.29], "O251": [-2.86, -1.6, 2.0], "O94": [1.24, -3.62, 0.74], "Al168": [-1.42, -2.11, 3.03], "O226": [-3.16, 2.11, -1.63], "Hf2": [-2.62, 3.29, -0.1], "O103": [-4.13, -0.37, -1.18], "O44": [4.34, 0.22, -0.34], "Al156": [4.34, -0.54, 1.26], "O117": [-3.63, -2.78, -0.01], "O221": [-4.11, 2.24, 0.97], "O196": [-2.21, -3.63, 2.37], "O192": [3.65, -2.91, -1.64], "O48": [-1.52, 4.74, -0.9], "Al148": [-4.48, -2.32, 1.58], "O53": [-3.52, -3.08, -2.56], "Hf15": [-5.12, 1.43, -0.73], "O110": [5.04, -2.17, 0.5], "Hf27": [-5.09, -2.22, -1.49], "O210": [-3.76, 5.02, 0.14], "O85": [3.55, 5.07, -1.09], "O201": [4.87, 3.64, 1.84], "O197": [4.07, -4.71, 1.26], "O215": [5.32, -1.34, -3.21], "O50": [-5.34, 3.43, -1.24], "Al127": [4.34, -3.99, 3.03], "Al172": [-3.45, -4.65, 3.24], "Hf40": [-4.81, 3.19, -3.37], "O81": [-4.87, -3.88, 2.44], "O93": [-5.25, -4.49, -1.32], "Hf17": [5.19, 4.89, 0.18]}}, "higher_forms_without_the_electronic_search": {"r²SCAN": [{"eV_higher": 0.05, "net_spin_moment_mu_B": 1, "new_bonds_angstrom": {"Hf22–O251": 2.25, "O115–Al126": 2.19, "Al131–O251": 2.05, "Al168–O251": 1.95}}, {"eV_higher": 0.32, "net_spin_moment_mu_B": 1, "new_bonds_angstrom": {"Hf22–O251": 2.13, "Al131–O251": 1.84}}]}}, {"charge": "−2", "formation_energy_eV": {"HSE06": 4.33, "HISS": 5.29, "r²SCAN": 2.48}, "in_HSE06": {"net_spin_moment_mu_B": 0, "atoms": [{"atom": "O251", "bonds_angstrom": {"Al148": 1.791, "Al168": 1.834, "Hf22": 2.137}, "bond_angles_degrees": [95.2, 102.7, 125.0], "iao_charge": -0.88}, {"atom": "Hf2", "bonds_angstrom": {"O48": 1.983, "O226": 2.012, "O247": 2.02, "O210": 2.083, "O221": 2.111}, "iao_charge": 1.6, "iao_charge_in_the_clean_stack": 1.58}, {"atom": "O50", "bonds_angstrom": {"Hf15": 2.075, "Hf17": 2.114, "Hf40": 2.181}, "bond_angles_degrees": [97.0, 121.8, 141.1], "iao_charge": -0.8, "iao_charge_in_the_clean_stack": -0.83}, {"atom": "Hf17", "bonds_angstrom": {"O210": 2.052, "O197": 2.065, "O201": 2.076, "O85": 2.081, "O50": 2.114, "O93": 2.291}, "iao_charge": 1.62, "iao_charge_in_the_clean_stack": 1.66}, {"atom": "O81", "bonds_angstrom": {"Al172": 1.803, "Al148": 1.803, "Al127": 1.888}, "bond_angles_degrees": [116.5, 117.2, 121.0], "iao_charge": -0.91, "iao_charge_in_the_clean_stack": -0.88}, {"atom": "Hf27", "bonds_angstrom": {"O215": 2.028, "O53": 2.084, "O103": 2.115, "O110": 2.137, "O117": 2.169, "O93": 2.275, "O192": 2.37}, "iao_charge": 1.57, "iao_charge_in_the_clean_stack": 1.6}, {"atom": "O44", "bonds_angstrom": {"Al156": 1.778, "Hf15": 1.984, "Hf13": 2.184}, "bond_angles_degrees": [94.7, 115.6, 138.6], "iao_charge": -0.8, "iao_charge_in_the_clean_stack": -0.81}, {"atom": "Hf39", "bonds_angstrom": {"O197": 1.999, "O94": 2.008, "O74": 2.042, "O192": 2.065, "O110": 2.173, "O178": 2.317}, "iao_charge": 1.58, "iao_charge_in_the_clean_stack": 1.58}], "new_bonds_angstrom": {"Hf12–O117": 2.38, "Hf22–O251": 2.14, "O115–Al126": 2.04, "Al148–O251": 1.79, "Al162–O196": 1.92, "Al168–O251": 1.83}, "broken_bonds_angstrom": {"Hf2–O50": 2.96, "Hf17–O81": 3.37, "Hf27–O44": 3.13, "Hf39–O83": 3.02, "Al130–O243": 2.81, "Al148–O196": 3.04}, "largest_move_of_a_host_atom_angstrom": {"within 5 Å": 1.28, "beyond": 0.54}, "included_correction_for_periodic_images_eV": 0.26, "near_atoms_angstrom": {"Al131": [-0.68, 0.91, 1.11], "O82": [-1.56, 0.23, -0.22], "O88": [1.06, 0.76, 1.09], "O83": [1.32, -1.36, -1.2], "Hf13": [2.24, 0.29, -0.51], "O244": [-0.36, -1.73, 1.53], "O118": [1.05, 1.75, -1.51], "Hf22": [-1.74, -1.86, 0.05], "O41": [-1.42, -1.5, -2.02], "O228": [-0.62, 0.69, 2.89], "O247": [-1.06, 2.67, 1.09], "O74": [2.8, -1.21, 0.9], "Al124": [1.19, 0.82, 3.02], "Al132": [1.19, -2.33, 2.27], "O251": [-2.8, -1.49, 1.87], "O220": [1.68, -0.87, 3.25], "O94": [1.31, -3.65, 0.75], "Al168": [-1.48, -2.15, 2.96], "O226": [-3.09, 2.1, -1.63], "Hf2": [-2.57, 3.3, -0.1], "O103": [-4.05, -0.4, -1.18], "O44": [4.42, 0.24, -0.35], "Hf39": [3.21, -3.14, 0.36], "O117": [-3.56, -2.88, -0.05], "Al156": [4.42, -0.53, 1.25], "O221": [-4.05, 2.23, 0.96], "O178": [2.93, -2.95, 2.65], "O192": [3.69, -2.92, -1.64], "O48": [-1.48, 4.75, -0.9], "Al148": [-4.38, -2.28, 1.57], "Hf15": [-5.04, 1.42, -0.74], "O53": [-3.48, -3.08, -2.59], "O110": [5.13, -2.13], "Hf27": [-5.04, -2.23, -1.49], "O210": [-3.73, 5.02, 0.14], "O85": [3.6, 5.03, -1.11], "O201": [4.9, 3.61, 1.79], "O197": [4.17, -4.67, 1.2], "O215": [5.35, -1.35, -3.21], "O50": [-5.29, 3.41, -1.26], "O81": [-4.78, -3.82, 2.43], "Hf40": [-4.77, 3.2, -3.37], "Al172": [-3.44, -4.67, 3.27], "Al127": [4.43, -4.01, 3.01], "O93": [-5.21, -4.5, -1.34], "Hf17": [5.23, 4.88, 0.18]}}, "change of HSE06's formation energy in a cell of twice the area, eV": 0.29, "higher_forms_without_the_electronic_search": {"r²SCAN": [{"eV_higher": 0.42, "net_spin_moment_mu_B": 0, "new_bonds_angstrom": {"Hf12–O117": 2.68, "Hf22–O251": 2.37, "O63–Al165": 2.04, "Al140–O251": 1.82, "Al148–O251": 1.86, "Al168–O251": 2.03}, "broken_bonds_angstrom": {"O63–Al140": 3.04, "O81–Al148": 3.02, "O96–Al152": 2.5}}, {"eV_higher": 0.52, "net_spin_moment_mu_B": 0, "new_bonds_angstrom": {"Hf22–O251": 2.19, "O115–Al126": 2.14, "Al131–O251": 1.89, "Al168–O251": 1.89}, "broken_bonds_angstrom": {"Hf2–O50": 2.84}}, {"eV_higher": 0.6, "net_spin_moment_mu_B": 0, "new_bonds_angstrom": {"Hf22–O251": 2.21, "O63–Al165": 1.98, "Al131–O251": 1.9, "Al140–O251": 1.79}, "broken_bonds_angstrom": {"O63–Al140": 2.99}}, {"eV_higher": 0.64, "net_spin_moment_mu_B": 0, "new_bonds_angstrom": {"Hf12–O117": 2.54, "Hf22–O251": 2.22, "O63–Al165": 2.04, "Al140–O251": 1.81, "Al168–O251": 1.97}, "broken_bonds_angstrom": {"O63–Al140": 3.07, "O96–Al152": 2.35}}]}}], "to_add_to_HSE06's_formation_energies_eV": {"with O from amorphous HfO₂ that is in equilibrium with the element Hf": 5.2}, "agreement_of_the_functionals": {"formation_energies_of_one_sign": "4 of 5"}, "run_times": ["r²SCAN relaxation in our DFT code, 40 runs (250 to 251 atoms): 68 to 2,104 s each on 16 vCPUs (AMD EPYC, AMD EPYC 9755, Intel Xeon).", "search of the defect's forms with the learned potential PET-MAD, 2 runs (251 atoms): 612 to 667 s each on 16 vCPUs (AMD EPYC).", "r²SCAN single point with a search for lower states in our DFT code, 8 runs (250 to 251 atoms): 233 to 680 s each on 16 vCPUs (AMD EPYC, Intel Xeon).", "r²SCAN rough single points on the proposed forms in our DFT code, 8 runs (251 atoms): 140 to 309 s each on 16 vCPUs (AMD EPYC, AMD EPYC 9755, Intel Xeon, Intel Xeon Platinum 8488C).", "r²SCAN relaxation in our DFT code, 12 runs (250 to 251 atoms): 12 to 33 s each on one H100.", "relaxations with a learned potential, and not DFT, 10 runs (251 atoms): 10 to 21 s each on one shared H100.", "HSE06 relaxation in our DFT code, 3 runs (250 to 251 atoms): 497 to 1,373 s each on 16 vCPUs (AMD EPYC, Intel Xeon).", "HSE06 single point with a search for lower states in our DFT code (250 atoms): 50 s on one H200.", "HSE06 relaxation in our DFT code, 5 runs (251 atoms): 699 to 1,007 s each on 32 vCPUs (AMD EPYC, Intel Xeon).", "HSE06 single point with a search for lower states in our DFT code, 5 runs (251 atoms): 924 to 3,758 s each on 32 vCPUs (AMD EPYC, Intel Xeon).", "HISS single point with a search for lower states in our DFT code, 5 runs (251 atoms): 65 to 200 s each on one H100.", "HISS single point with a search for lower states in our DFT code (250 atoms): 88 s on one H200.", "TASK single point with a search for lower states in our DFT code, 5 runs (251 atoms): 16 to 29 s each on one H100.", "TASK single point with a search for lower states in our DFT code (250 atoms): 205 s on 16 vCPUs (AMD EPYC).", "HSE06 single point with a search for lower states in our DFT code, 4 runs (251 atoms): 49 to 97 s each on one H100.", "HSE06 relaxation in our DFT code (500 atoms): 27 s on one H200.", "HSE06 relaxation in our DFT code, 5 runs (501 atoms): 64 to 177 s each on one H100."]}